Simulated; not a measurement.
{"formula": "CaZn(AsO4)(OH)", "space_group": "P2_12_12_1", "property": "Seebeck coefficient against doping and temperature", "of": {"carriers": "electrons"}, "method": {"name": "Boltzmann equation at a constant relaxation time, on r²SCAN's bands with spin–orbit coupling", "program": "The DFT code and BoltzTraP2 26.3.1", "known_error": "In our only tests with gaps over 1 eV in r²SCAN, on three oxides and TiCoSb, whose gaps reach 2.2 eV, it fell short of all 14 measured coefficients, typically by a third. Our checks add no k-points between the lines that a note describes, so a value can occasionally be off by several times what they show, above all where many bands cross near an edge, as in a supercell."}, "notes": ["Each mass is that of one parabolic band with as many electrons and the same conductivity or Seebeck coefficient.", "The values without an axis are for grains of all orientations side by side.", "While one sign of carrier conducts, the coefficient depends on how the relaxation time changes with energy, and not on its length. The second set of values has scattering in proportion to the density of states, which in doped crystals missed measurements by more, nearly always falling short, and sometimes had the wrong sign.", "The highest power factor is sought among the dopings of 10¹⁷ to 10²¹ per cm³ that give the coefficient the carriers' own sign, and leave the Fermi level within 0.5 eV of the gap.", "Doping only moves the Fermi level in the static crystal's bands, which is crude at 10²¹ per cm³. Phonon drag and polarons are left out, and whether the crystal can be so doped or so heated isn't calculated.", "The remaining notes are on the crystal's structure and ground state.", "The gap in r²SCAN is typically 20 to 30% too narrow, by our tests."], "caution": "Some of these results are doubtful; see the notes after them.", "values": {"net_doping_per_cm3": [1e+18, 1e+19, 1e+20, 1e+21], "seebeck_coefficient_microvolt_per_K": {"300 K": [-383, -194, -59, null], "600 K": [-474, -279, -110, null], "900 K": [-527, -331, -151, null]}, "seebeck_coefficient_with_scattering_by_density_of_states_microvolt_per_K": {"300 K": [-338, -154, -36, null], "600 K": [-425, -232, -74, null], "900 K": [-477, -281, -107, null]}, "seebeck_coefficient_by_axis_microvolt_per_K": {"a": {"300 K": [-383, -194, -59, null], "600 K": [-474, -279, -111, null], "900 K": [-528, -331, -151, null]}, "b": {"300 K": [-383, -194, -58, null], "600 K": [-473, -278, -110, null], "900 K": [-527, -330, -150, null]}, "c": {"300 K": [-383, -194, -59, null], "600 K": [-474, -279, -111, null], "900 K": [-528, -332, -151, null]}}, "conductivity_over_relaxation_time_1e18_per_ohm_m_s": {"300 K": [0.065, 0.65, 6.1, null], "600 K": [0.063, 0.63, 6.0, null], "900 K": [0.061, 0.61, 5.8, null]}, "conductivity_over_relaxation_time_by_axis_1e18_per_ohm_m_s": {"a": {"300 K": [0.07, 0.7, 6.6, null], "600 K": [0.068, 0.68, 6.5, null], "900 K": [0.066, 0.66, 6.3, null]}, "b": {"300 K": [0.062, 0.62, 5.8, null], "600 K": [0.06, 0.6, 5.7, null], "900 K": [0.058, 0.57, 5.5, null]}, "c": {"300 K": [0.063, 0.63, 5.9, null], "600 K": [0.061, 0.61, 5.8, null], "900 K": [0.059, 0.59, 5.7, null]}}, "fermi_level_above_the_conduction_band_bottom_eV": {"300 K": [-0.05, 0.02, 0.18, null], "600 K": [-0.15, -0.03, 0.16, null], "900 K": [-0.28, -0.1, 0.14, null]}, "conductivity_mass_in_electron_masses": {"300 K": [0.43, 0.44, 0.46, null], "600 K": [0.45, 0.45, 0.47, null], "900 K": [0.46, 0.46, 0.48, null]}, "seebeck_mass_in_electron_masses": {"300 K": [0.42, 0.42, 0.43, null], "600 K": [0.43, 0.43, 0.44, null], "900 K": [0.43, 0.43, 0.44, null]}, "highest_power_factor_over_relaxation_time_1e10_W_per_m_K2_s": {"300 K": 2.7, "600 K": 7.4, "900 K": 13}, "doping_at_that_power_factor_per_cm3": {"300 K": 3e+19, "600 K": 7e+19, "900 K": 1e+20}, "seebeck_coefficient_at_that_power_factor_microvolt_per_K": {"300 K": -129, "600 K": -132, "900 K": -136}, "gap_of_these_bands_eV": 3.5}, "structure": {"cell": {"a": 5.922, "b": 7.496, "c": 9.03}, "sites": [["Ca", "4a", 0.024, 0.1308, 0.1718], ["Zn", "4a", 0.242, 0.2647, 0.5064], ["H", "4a", 0.0218, -0.0059, 0.4796], ["As", "4a", 0.0172, 0.624, 0.6766], ["O", "4a", 0.0083, 0.1079, 0.4272], ["O", "4a", 0.0108, 0.9482, 0.9424], ["O", "4a", 0.0916, 0.793, 0.5623], ["O", "4a", 0.2309, 0.152, 0.7324], ["O", "4a", 0.2433, 0.6036, 0.791]], "relaxed_in": "r²SCAN", "starting_structure": "a measured one from the Crystallography Open Database"}, "ground_state": {"method": "r²SCAN", "program": "dft", "energy_above_hull_meV_per_atom": 0, "magnetic_order": "none"}, "notes_on_the_results": {"notes": ["The bands have a gap of 3.50 eV, against a gap of 3.50 eV without spin–orbit coupling.", "Within 0.3 eV of their bottom, the conduction bands have minima at Γ (one valley).", "The sums count the calculated bands' states within 1.2 eV of the band edges, with BoltzTraP2's limit on the Fermi function's argument (fd._FD_XMAX) set to 60. For the second set, our script finds the mean squared velocity at each energy in bins of 0.005 meV, on up to eight randomly shifted k-meshes.", "BoltzTraP2 interpolated the bands from 459 k-points that symmetry leaves distinct, and misses further points near the edges by about 1 meV. The crystal's lattice planes lie up to 9.0 Å apart, so each k-point near a band edge was put on a line of 16 across the zone, at right angles to those planes. As a check, the sums were repeated with lines of half as many, and with a Fourier series that is smoother from one line to the next, each time with other random shifts. That changes the given tables of Seebeck coefficients and conductivities by 2% or less, with a coefficient's size taken as at least 86 μV/K and at most 500.", "A null Seebeck coefficient at one doping is where the Fermi level would lie over 0.5 eV beyond the gap, which wasn't calculated."]}, "run_times": {"this_property": ["r²SCAN+SOC single point with band energies, 6 runs (36 atoms, 24 k-points): from 5.3 min (bands at 30 k-points) to 30 min (bands at 121 k-points) on 16 vCPUs, summing to 89 min.", "BoltzTraP2, band interpolation and Boltzmann transport, 3 runs (36 atoms, 24 bands): from 16 s (247 irreducible k-points) to 26 s (459 irreducible k-points) on 4 vCPUs (Intel Xeon), summing to 67 s.", "BoltzTraP2, band interpolation and search for valleys (36 atoms, 24 bands, 104 irreducible k-points): 2 s on 4 vCPUs (AMD EPYC).", "Together these used 24 vCPU-hours."]}}